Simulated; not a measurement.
{"material": "amorphous SiO₂/largely crystalline HfO₂ with an oxide layer of 50% Ca and 50% Y", "family": "dipole layers between amorphous silica and largely crystalline hafnia", "design": {"dopant": "Ca", "codopant": "Y", "share": 50}, "added_cations_1e14_per_cm2": {"Ca": 3.63, "Y": 3.63}, "method": "Learned potentials made this structure. NEP89 quenched the two films, and PET-MAD relaxed them, and then, with every mass set to 25 u, melted the middle of the stack at 5000 K, held it at 3200 K for 4.5 ps, cooled it to 1400 K in 9 ps and then to 100 K, and relaxed it. r²SCAN at 500 eV (PAW, Γ point, dipole correction) then relaxed it for up to 12 steps, towards 0.12 eV/Å. Atoms tagged 0 stayed where the potentials put them, and those tagged 2 moved as one body. The undoped stacks' and crystalline oxides' values were calculated beforehand in the DFT code, with the same PAW files. A threshold shift is the vacuum step of a blank, which is the same stack with a layer of HfO₂, less this stack's.", "check_against_measurements": "This method missed its check: for six elements, differences between mean shifts were 0.32 V off, where 0.25 was allowed and predicting no change gives 0.44. That supports a large change's direction, and not its size. The other quantities are unchecked. No measured shift was compared for Ca. Measured with Y alone, in other stacks: −0.14 V for 0.1 nm of its oxide, and −0.22 V for 0.7 nm (Zheng et al., IEEE Transactions on Electron Devices, 2022).", "limits": "There is no silicon channel, gate metal or fixed charge, and the layer was put at the interface by hand. The potentials have no explicit long-range electrostatics. PET-MAD's energies favour large dipoles more than r²SCAN's do, so it probably exaggerates differences between layers. The slab's free faces can set its gap. The melt's height is fixed by an assumed volume for each oxide, which the added thickness mostly repeats.", "note": "This is one small glass. Its step scatters from glass to glass by 0.6 to 1.2 V, depending on the layer, so only the mean of many is a prediction. A state's shares are as the DFT code divides it among the atoms, and another division would give other shares.", "zero_of_the_shifts": "The blank only adds HfO₂ to HfO₂, which should shift nothing, yet its vacuum step lies 0.26 ± 0.05 V from that of the stack with no layer, for an unknown cause. So the zero of these shifts is unsure by about that much, and those from the blank were mostly more negative than the measured ones.", "threshold_shift_of_all_cells_V": {"mean": -0.735, "standard_error": 0.08, "cells": 128, "mean_from_the_stack_with_no_layer": -0.47}, "r2SCAN": {"vacuum_step_hafnia_less_silica_eV": -0.79, "slab_gap_eV": 3.932, "highest_filled_state_shares": {"Si": 0.0, "O": 0.95, "Hf": 0.05, "Ca": 0.0, "Y": 0.0}, "lowest_empty_state_shares": {"Si": 0.01, "O": 0.5, "Hf": 0.38, "Ca": 0.03, "Y": 0.07}, "threshold_shift_V": -0.603, "largest_force_left_eV_per_angstrom": 0.095, "dopants": {"Ca": {"effective_coordination_number": 4.71, "oxygen_bond_angstrom": 2.346, "share_of_its_oxygens_on_Si": 0.38, "share_of_its_oxygens_on_Hf": 0.67}, "Y": {"effective_coordination_number": 4.54, "oxygen_bond_angstrom": 2.208, "share_of_its_oxygens_on_Si": 0.44, "share_of_its_oxygens_on_Hf": 0.56}}, "Si_O_Si_bridges": 42, "oxygens_on_one_Si": 12, "O_O_bonds": 0}, "structure_from_the_learned_potentials": {"cell_angstrom": [10.5, 10.5, 29.0], "elements": "Si O O O O O O O O O Si Si O Si O O O O O Si O O Si Si Si O O Si O O O O O Si Si Si Si O O O Si O Si O O Si O Si O O O O O O O Si Si O O Si O Si Si O O Si O O O O O Si Hf Hf O Hf Hf O O O Hf O Hf O O O O O O O O O O O Hf Hf O O O O O O O O O O O Hf O O O Hf O Hf Hf O Hf O O Hf O Hf Hf O O Hf O O Hf O O Hf Hf O Hf O O O Hf O Hf O O Hf O O O O O Ca O Y Ca Ca O Y O Y O O Ca Y", "tags": "010010000000111110100001100110100011110101010110101010110010011000011110111212122212222222211122112221121221121212111212122211122111212111121221111111111111111111", "positions_angstrom": [[1.001, 0.464, 6.298], [0.767, 9.199, 9.985], [0.733, 9.462, 5.671], [10.414, 1.648, 5.957], [2.335, 9.841, 12.047], [9.079, 9.995, 8.635], [3.467, 5.588, 7.51], [7.79, 6.24, 5.31], [2.524, 7.428, 5.685], [0.857, 7.606, 7.623], [3.625, 1.691, 6.762], [9.263, 5.832, 5.893], [8.857, 1.606, 13.259], [2.614, 0.792, 12.7], [4.925, 8.117, 12.204], [8.109, 3.374, 15.178], [6.584, 5.31, 11.9], [1.061, 4.887, 7.86], [10.283, 1.02, 10.416], [0.24, 6.236, 8.253], [2.949, 3.075, 7.248], [9.174, 3.035, 7.99], [0.988, 7.881, 6.02], [8.098, 5.101, 11.417], [5.628, 4.293, 12.744], [4.939, 6.402, 5.362], [7.831, 2.153, 5.932], [3.698, 2.926, 10.718], [0.289, 6.349, 9.829], [4.55, 7.909, 7.442], [4.802, 1.929, 10.094], [6.599, 3.22, 7.99], [0.977, 0.293, 7.904], [2.572, 4.368, 8.123], [8.061, 2.964, 13.599], [0.051, 10.44, 9.211], [0.132, 6.292, 11.406], [7.573, 9.354, 10.565], [10.41, 6.859, 5.3], [5.263, 5.129, 14.061], [3.802, 6.824, 6.477], [7.755, 2.358, 10.19], [9.294, 2.764, 6.366], [8.175, 4.778, 9.824], [5.089, 1.95, 6.094], [4.574, 8.238, 10.684], [2.899, 3.895, 9.668], [7.906, 3.385, 8.967], [4.361, 3.879, 11.844], [3.947, 0.714, 7.995], [4.009, 0.86, 13.512], [9.305, 6.053, 7.517], [2.594, 1.986, 11.52], [6.349, 5.993, 7.472], [0.816, 5.014, 12.112], [4.614, 0.525, 15.013], [7.565, 9.588, 8.966], [6.233, 4.165, 5.535], [0.922, 7.584, 12.074], [6.339, 5.727, 5.865], [6.504, 0.295, 8.74], [4.97, 0.541, 9.222], [1.777, 8.656, 11.102], [2.498, 0.951, 5.85], [7.126, 8.416, 7.947], [6.422, 2.822, 6.403], [9.533, 4.225, 5.64], [9.038, 6.392, 11.716], [5.514, 7.28, 9.74], [2.987, 7.812, 10.464], [4.584, 9.792, 10.144], [5.906, 7.376, 8.177], [5.36, 8.519, 19.544], [6.644, 2.771, 16.812], [1.273, 9.774, 17.3], [8.729, 7.094, 23.271], [6.847, 6.814, 17.426], [1.726, 8.349, 21.687], [3.634, 9.53, 19.815], [1.729, 0.374, 21.881], [3.478, 9.761, 22.17], [5.228, 8.349, 21.689], [7.398, 9.757, 16.31], [10.481, 5.945, 23.694], [3.478, 3.138, 23.642], [8.728, 5.622, 21.885], [10.478, 8.384, 23.643], [5.227, 3.098, 21.685], [6.974, 3.137, 23.641], [6.978, 8.387, 23.646], [3.48, 0.698, 23.695], [0.838, 4.724, 17.651], [3.759, 4.371, 17.578], [7.529, 1.027, 17.152], [3.479, 4.51, 22.17], [10.478, 9.759, 22.173], [2.604, 4.478, 15.043], [7.022, 4.466, 20.049], [10.479, 3.136, 23.64], [6.977, 0.697, 23.7], [1.729, 3.099, 21.685], [7.036, 9.605, 20.037], [10.41, 9.854, 20.021], [3.479, 5.947, 23.698], [5.774, 2.725, 18.564], [8.728, 8.349, 21.689], [5.23, 0.373, 21.881], [9.782, 4.098, 16.462], [1.996, 1.507, 18.888], [5.227, 5.624, 21.882], [6.486, 2.945, 13.134], [6.978, 9.76, 22.175], [8.652, 8.713, 17.636], [1.73, 7.094, 23.269], [5.022, 4.564, 19.147], [0.246, 2.395, 16.133], [8.953, 8.482, 19.579], [8.727, 0.373, 21.886], [9.155, 9.682, 15.266], [5.229, 1.845, 23.269], [8.742, 5.916, 17.328], [8.728, 1.845, 23.27], [5.228, 7.095, 23.271], [6.977, 5.948, 23.695], [5.956, 8.77, 17.602], [1.515, 5.74, 19.226], [7.565, 6.972, 19.385], [10.479, 0.697, 23.696], [1.73, 1.846, 23.268], [5.171, 6.604, 18.806], [10.487, 4.527, 20.093], [2.645, 8.39, 16.528], [6.977, 4.51, 22.17], [3.256, 4.822, 20.044], [10.479, 4.51, 22.17], [7.372, 7.591, 15.61], [6.15, 4.94, 16.894], [10.254, 6.939, 19.433], [8.79, 5.233, 19.326], [1.731, 5.624, 21.879], [1.745, 10.228, 19.221], [3.474, 8.388, 23.64], [8.728, 3.099, 21.687], [4.246, 5.155, 15.827], [1.321, 1.17, 13.579], [5.081, 1.93, 15.752], [4.037, 7.11, 15.671], [10.177, 5.541, 15.044], [8.512, 3.496, 18.021], [2.223, 2.854, 17.218], [8.75, 3.978, 12.463], [0.408, 0.401, 15.438], [5.709, 7.71, 14.059], [0.33, 2.688, 12.01], [1.265, 7.894, 15.228], [9.636, 7.533, 15.96], [2.295, 7.286, 18.14], [8.244, 0.718, 11.311], [5.922, 10.041, 14.888], [3.426, 10.201, 15.785], [7.654, 2.057, 19.744], [1.497, 5.949, 14.038]]}, "structure_after_r2SCAN": {"cell_angstrom": [10.5, 10.5, 29.0], "elements": "Si O O O O O O O O O Si Si O Si O O O O O Si O O Si Si Si O O Si O O O O O Si Si Si Si O O O Si O Si O O Si O Si O O O O O O O Si Si O O Si O Si Si O O Si O O O O O Si Hf Hf O Hf Hf O O O Hf O Hf O O O O O O O O O O O Hf Hf O O O O O O O O O O O Hf O O O Hf O Hf Hf O Hf O O Hf O Hf Hf O O Hf O O Hf O O Hf Hf O Hf O O O Hf O Hf O O Hf O O O O O Ca O Y Ca Ca O Y O Y O O Ca Y", "tags": "010010000000111110100001100110100011110101010110101010110010011000011110111212122212222222211122112221121221121212111212122211122111212111121221111111111111111111", "positions_angstrom": [[1.001, 0.464, 6.298], [0.695, 9.219, 9.977], [0.733, 9.462, 5.671], [10.414, 1.648, 5.957], [2.324, 9.861, 11.985], [9.079, 9.995, 8.635], [3.467, 5.588, 7.51], [7.79, 6.24, 5.31], [2.524, 7.428, 5.685], [0.857, 7.606, 7.623], [3.625, 1.691, 6.762], [9.263, 5.832, 5.893], [8.867, 1.692, 13.285], [2.528, 0.832, 12.617], [4.722, 8.019, 12.145], [8.012, 3.516, 15.093], [6.542, 5.324, 11.803], [1.061, 4.887, 7.86], [10.272, 1.069, 10.387], [0.24, 6.236, 8.253], [2.949, 3.075, 7.248], [9.174, 3.035, 7.99], [0.988, 7.881, 6.02], [8.07, 5.154, 11.364], [5.595, 4.329, 12.674], [4.939, 6.402, 5.362], [7.831, 2.153, 5.932], [3.675, 2.929, 10.69], [0.28, 6.349, 9.825], [4.55, 7.909, 7.442], [4.786, 1.929, 10.087], [6.599, 3.22, 7.99], [0.977, 0.293, 7.904], [2.572, 4.368, 8.123], [8.021, 3.046, 13.541], [0.03, 10.476, 9.203], [0.101, 6.339, 11.4], [7.579, 9.366, 10.566], [10.41, 6.859, 5.3], [5.206, 5.16, 13.983], [3.802, 6.824, 6.477], [7.762, 2.368, 10.197], [9.294, 2.764, 6.366], [8.179, 4.796, 9.782], [5.089, 1.95, 6.094], [4.494, 8.218, 10.615], [2.886, 3.916, 9.658], [7.906, 3.385, 8.967], [4.316, 3.892, 11.808], [3.947, 0.714, 7.995], [3.918, 0.972, 13.415], [9.305, 6.053, 7.517], [2.528, 2.006, 11.429], [6.349, 5.993, 7.472], [0.794, 5.09, 12.135], [4.543, 0.634, 14.899], [7.565, 9.588, 8.966], [6.233, 4.165, 5.535], [0.9, 7.636, 12.039], [6.339, 5.727, 5.865], [6.504, 0.295, 8.74], [4.973, 0.542, 9.223], [1.744, 8.683, 11.047], [2.498, 0.951, 5.85], [7.126, 8.416, 7.947], [6.422, 2.822, 6.403], [9.533, 4.225, 5.64], [8.999, 6.454, 11.665], [5.491, 7.269, 9.729], [2.91, 7.856, 10.313], [4.589, 9.785, 10.135], [5.906, 7.376, 8.177], [5.171, 8.636, 19.362], [6.547, 2.89, 16.722], [1.125, 10.037, 17.085], [8.519, 7.264, 23.081], [6.661, 6.902, 17.281], [1.515, 8.518, 21.496], [3.456, 9.665, 19.627], [1.518, 0.543, 21.691], [3.268, 9.93, 21.98], [5.018, 8.518, 21.498], [7.24, 9.869, 16.18], [10.271, 6.114, 23.504], [3.268, 3.307, 23.451], [8.518, 5.791, 21.694], [10.268, 8.554, 23.453], [5.016, 3.267, 21.495], [6.764, 3.306, 23.45], [6.767, 8.556, 23.456], [3.269, 0.867, 23.505], [0.742, 4.881, 17.508], [3.661, 4.342, 17.427], [7.455, 1.136, 17.021], [3.268, 4.679, 21.98], [10.268, 9.928, 21.982], [2.485, 4.412, 14.885], [6.815, 4.657, 19.873], [10.269, 3.305, 23.449], [6.767, 0.866, 23.509], [1.518, 3.268, 21.495], [6.836, 9.777, 19.839], [10.193, 10.036, 19.819], [3.269, 6.116, 23.507], [5.692, 2.806, 18.459], [8.517, 8.518, 21.498], [5.02, 0.542, 21.69], [9.667, 4.252, 16.36], [1.843, 1.657, 18.825], [5.017, 5.793, 21.691], [6.462, 2.979, 13.047], [6.768, 9.929, 21.984], [8.52, 8.824, 17.442], [1.52, 7.263, 23.078], [4.85, 4.648, 19.022], [0.078, 2.536, 16.001], [8.758, 8.644, 19.397], [8.517, 0.542, 21.695], [8.904, 9.746, 15.033], [5.019, 2.014, 23.078], [8.576, 6.047, 17.19], [8.518, 2.014, 23.08], [5.017, 7.264, 23.08], [6.766, 6.117, 23.504], [5.777, 8.863, 17.413], [1.314, 5.917, 19.112], [7.346, 7.155, 19.224], [10.269, 0.866, 23.505], [1.519, 2.015, 23.078], [4.967, 6.699, 18.617], [10.293, 4.674, 19.912], [2.408, 8.555, 16.379], [6.766, 4.68, 21.98], [3.059, 4.991, 19.857], [10.269, 4.679, 21.979], [7.146, 7.673, 15.462], [6.003, 5.026, 16.758], [10.034, 7.089, 19.313], [8.589, 5.391, 19.201], [1.521, 5.793, 21.688], [1.565, 10.373, 19.058], [3.264, 8.557, 23.45], [8.517, 3.268, 21.496], [4.083, 5.142, 15.678], [1.219, 1.203, 13.467], [4.995, 2.034, 15.636], [3.584, 7.057, 15.409], [10.101, 5.648, 14.928], [8.378, 3.63, 17.903], [2.048, 2.918, 17.096], [8.727, 4.044, 12.413], [0.081, 0.561, 15.234], [5.416, 7.844, 14.055], [0.322, 2.807, 11.97], [1.017, 8.086, 15.093], [9.402, 7.621, 15.724], [2.058, 7.503, 18.025], [8.263, 0.725, 11.33], [5.857, 10.181, 14.693], [3.437, 10.218, 15.67], [7.595, 2.076, 19.575], [1.486, 6.095, 14.043]]}, "run_times": ["melt and quench of 2 cells with the learned potential PET-MAD, 64 runs (162 atoms): 2,284 to 5,014 s each on 4 vCPUs (AMD EPYC, Intel Xeon).", "r²SCAN relaxation, 128 runs (162 atoms): 101 to 951 s each on 16 vCPUs (AMD EPYC, Intel Xeon).", "HSE06 single point, 4 runs (162 atoms): 421 to 576 s each on 16 vCPUs (AMD EPYC)."]}